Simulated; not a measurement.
{"material": "amorphous SiO₂/largely crystalline HfO₂ with an oxide layer of 75% Zr and 25% Al", "family": "dipole layers between amorphous silica and largely crystalline hafnia", "design": {"dopant": "Zr", "codopant": "Al", "share": 25}, "added_cations_1e14_per_cm2": {"Al": 1.81, "Zr": 5.44}, "method": "Learned potentials made this structure. NEP89 quenched the two films, and PET-MAD relaxed them, and then, with every mass set to 25 u, melted the middle of the stack at 5000 K, held it at 3200 K for 4.5 ps, cooled it to 1400 K in 9 ps and then to 100 K, and relaxed it. r²SCAN at 500 eV (PAW, Γ point, dipole correction) then relaxed it for up to 12 steps, towards 0.12 eV/Å. Atoms tagged 0 stayed where the potentials put them, and those tagged 2 moved as one body. The undoped stacks' and crystalline oxides' values were calculated beforehand in the DFT code, with the same PAW files. A threshold shift is the vacuum step of a blank, which is the same stack with a layer of HfO₂, less this stack's.", "check_against_measurements": "This method missed its check: for six elements, differences between mean shifts were 0.32 V off, where 0.25 was allowed and predicting no change gives 0.44. That supports a large change's direction, and not its size. The other quantities are unchecked. Measured with Al alone, in other stacks: +40 mV for each 10¹⁴/cm² (Suarez-Segovia et al., IEEE Electron Device Letters), and +0.12 V for 0.56 nm of its oxide (Zheng et al., IEEE Transactions on Electron Devices, 2022). No measured shift was compared for Zr.", "limits": "There is no silicon channel, gate metal or fixed charge, and the layer was put at the interface by hand. The potentials have no explicit long-range electrostatics. PET-MAD's energies favour large dipoles more than r²SCAN's do, so it probably exaggerates differences between layers. The slab's free faces can set its gap. The melt's height is fixed by an assumed volume for each oxide, which the added thickness mostly repeats.", "note": "This is one small glass. Its step scatters from glass to glass by 0.6 to 1.2 V, depending on the layer, so only the mean of many is a prediction. A state's shares are as the DFT code divides it among the atoms, and another division would give other shares.", "zero_of_the_shifts": "The blank only adds HfO₂ to HfO₂, which should shift nothing, yet its vacuum step lies 0.26 ± 0.05 V from that of the stack with no layer, for an unknown cause. So the zero of these shifts is unsure by about that much, and those from the blank were mostly more negative than the measured ones. This layer's mean shift is negative from the blank and positive from the stack with no layer, so the calculation doesn't show which way it moves a threshold.", "threshold_shift_of_all_cells_V": {"mean": -0.049, "standard_error": 0.066, "cells": 128, "mean_from_the_stack_with_no_layer": 0.216}, "r2SCAN": {"vacuum_step_hafnia_less_silica_eV": -1.038, "slab_gap_eV": 3.559, "highest_filled_state_shares": {"Si": 0.0, "O": 0.95, "Hf": 0.05, "Zr": 0.0, "Al": 0.0}, "lowest_empty_state_shares": {"Si": 0.0, "O": 0.36, "Hf": 0.12, "Zr": 0.51, "Al": 0.0}, "threshold_shift_V": -0.895, "largest_force_left_eV_per_angstrom": 0.099, "dopants": {"Al": {"effective_coordination_number": 3.98, "oxygen_bond_angstrom": 1.77, "share_of_its_oxygens_on_Si": 0.25, "share_of_its_oxygens_on_Hf": 0.62}, "Zr": {"effective_coordination_number": 5.05, "oxygen_bond_angstrom": 2.071, "share_of_its_oxygens_on_Si": 0.2, "share_of_its_oxygens_on_Hf": 0.68}}, "Si_O_Si_bridges": 45, "oxygens_on_one_Si": 6, "O_O_bonds": 0}, "structure_from_the_learned_potentials": {"cell_angstrom": [10.5, 10.5, 29.0], "elements": "Si O O O O Si Si O O O Si O Si O O Si Si O Si Si O O O O O O O Si O O Si O O O O O O O Si O Si Si O O Si O Si O O O O Si O O O O Si O O O Si O O Si O O Si O O Si Si Si O Hf Hf O O O O O O O O Hf O Hf O O O O O Hf O Hf O Hf O O O O O Hf Hf O O Hf Hf O O O O O Hf Hf O O O O Hf Hf O O O O Hf Hf O O O O Hf Hf O O Hf Hf O Hf Hf O O O Hf O O Zr O O O O O Zr Al O Zr Zr O O Al O O O O O Zr O Zr", "tags": "00000101101101110010101010110010110000110110010101101101111000011010010022122212111111222121212112212111221211122211112212211211122222211221221111111111111111111111111", "positions_angstrom": [[2.89, 8.423, 5.807], [7.888, 6.806, 6.155], [8.286, 2.009, 7.133], [9.665, 8.575, 5.659], [4.387, 8.602, 5.231], [8.487, 0.622, 12.278], [6.776, 9.222, 8.688], [4.336, 4.043, 9.328], [0.055, 4.37, 12.432], [8.072, 8.752, 7.824], [2.98, 0.693, 11.038], [0.422, 5.416, 10.056], [1.938, 3.24, 6.874], [6.892, 0.085, 9.523], [7.843, 4.875, 13.151], [9.316, 5.377, 9.879], [1.843, 8.073, 8.348], [3.144, 2.26, 6.394], [7.905, 6.269, 12.309], [1.388, 6.0, 6.348], [5.828, 2.205, 10.576], [4.971, 0.527, 5.642], [4.442, 10.444, 10.798], [1.742, 9.541, 5.449], [8.806, 3.929, 10.448], [8.966, 5.626, 8.343], [8.796, 6.461, 10.966], [9.662, 3.235, 11.654], [0.643, 9.047, 7.807], [0.4, 2.81, 6.57], [0.158, 0.908, 10.188], [2.182, 4.626, 6.111], [4.036, 7.098, 10.944], [8.738, 2.237, 12.529], [7.006, 9.18, 5.396], [5.868, 2.868, 6.086], [1.496, 6.551, 7.88], [10.315, 5.756, 6.051], [2.575, 7.648, 11.357], [6.275, 8.124, 9.818], [8.16, 8.385, 6.23], [5.956, 0.598, 10.756], [6.902, 0.391, 12.048], [10.125, 0.452, 6.179], [8.85, 5.644, 6.72], [0.317, 2.33, 10.952], [0.329, 9.528, 6.269], [1.934, 8.087, 9.941], [4.987, 1.571, 8.145], [9.438, 0.162, 11.021], [1.665, 6.515, 12.13], [9.874, 1.693, 7.151], [1.562, 0.109, 10.427], [5.603, 8.529, 12.471], [2.157, 7.042, 5.371], [6.366, 6.227, 11.701], [5.569, 7.571, 11.19], [2.444, 4.29, 11.114], [5.213, 6.328, 14.322], [5.635, 9.435, 7.561], [4.702, 1.822, 6.553], [6.578, 3.609, 8.447], [3.113, 8.473, 7.424], [1.133, 5.141, 11.482], [2.846, 1.064, 12.587], [1.97, 3.516, 8.459], [2.879, 3.526, 9.776], [10.328, 1.296, 8.636], [8.047, 4.34, 6.256], [5.392, 2.829, 9.155], [7.188, 3.207, 6.978], [5.518, 9.542, 5.948], [3.548, 2.198, 21.941], [0.047, 0.728, 23.334], [9.847, 1.106, 17.644], [7.043, 2.198, 21.946], [5.292, 4.685, 23.711], [5.298, 7.126, 23.762], [2.034, 3.21, 14.786], [5.299, 9.935, 23.707], [8.666, 0.61, 19.136], [0.472, 6.605, 19.149], [8.54, 8.443, 19.95], [3.517, 4.409, 19.302], [1.769, 3.671, 20.034], [0.675, 6.712, 16.948], [0.044, 4.726, 21.754], [0.042, 7.449, 21.949], [0.052, 9.977, 21.75], [8.043, 6.61, 16.197], [1.8, 9.932, 23.705], [5.538, 9.914, 16.468], [3.544, 4.726, 21.755], [3.725, 8.197, 19.451], [0.045, 2.2, 21.948], [7.824, 7.243, 18.147], [1.907, 8.615, 20.132], [3.545, 7.447, 21.951], [8.793, 4.685, 23.709], [7.218, 3.255, 18.013], [7.05, 7.445, 21.942], [1.215, 3.556, 16.529], [6.971, 10.164, 19.522], [1.864, 10.378, 15.013], [1.799, 1.874, 23.757], [3.548, 0.728, 23.332], [5.66, 2.461, 17.001], [8.791, 7.13, 23.769], [6.804, 8.97, 17.84], [5.884, 0.839, 18.266], [10.143, 3.238, 17.98], [3.551, 9.972, 21.75], [7.046, 5.979, 23.338], [8.794, 3.315, 22.236], [9.096, 2.331, 15.914], [1.374, 1.617, 17.091], [4.056, 0.989, 16.157], [1.819, 5.043, 17.666], [7.044, 0.73, 23.336], [8.795, 8.565, 22.234], [5.268, 3.635, 20.077], [1.793, 4.682, 23.71], [8.799, 9.938, 23.702], [5.454, 8.778, 20.165], [0.01, 4.607, 19.554], [1.795, 8.563, 22.233], [0.68, 10.124, 18.301], [2.055, 8.133, 16.684], [6.652, 3.952, 15.709], [5.293, 1.878, 23.764], [5.294, 3.317, 22.236], [5.298, 8.563, 22.235], [1.789, 7.124, 23.763], [7.046, 9.975, 21.753], [0.04, 5.978, 23.339], [7.076, 4.449, 19.651], [8.794, 5.377, 18.403], [1.796, 3.316, 22.234], [3.542, 5.977, 23.341], [6.607, 1.025, 15.688], [8.793, 1.878, 23.763], [7.046, 4.723, 21.754], [0.009, 8.598, 19.434], [8.858, 3.633, 20.226], [3.704, 6.326, 19.09], [8.514, 4.27, 16.615], [8.274, 7.464, 13.341], [9.12, 10.251, 16.269], [6.429, 6.169, 18.991], [4.176, 8.872, 15.061], [6.717, 8.833, 15.167], [2.145, 8.549, 14.476], [8.311, 0.899, 15.195], [4.044, 3.429, 17.623], [2.318, 10.304, 17.004], [5.983, 4.612, 13.93], [3.145, 2.004, 10.141], [2.557, 8.762, 12.523], [5.488, 8.055, 14.129], [4.779, 3.021, 13.885], [3.955, 9.449, 17.896], [9.732, 8.009, 17.564], [10.365, 5.014, 15.965], [0.269, 7.682, 14.966], [3.287, 1.824, 14.325], [8.78, 10.482, 13.741], [8.756, 8.245, 15.106]]}, "structure_after_r2SCAN": {"cell_angstrom": [10.5, 10.5, 29.0], "elements": "Si O O O O Si Si O O O Si O Si O O Si Si O Si Si O O O O O O O Si O O Si O O O O O O O Si O Si Si O O Si O Si O O O O Si O O O O Si O O O Si O O Si O O Si O O Si Si Si O Hf Hf O O O O O O O O Hf O Hf O O O O O Hf O Hf O Hf O O O O O Hf Hf O O Hf Hf O O O O O Hf Hf O O O O Hf Hf O O O O Hf Hf O O O O Hf Hf O O Hf Hf O Hf Hf O O O Hf O O Zr O O O O O Zr Al O Zr Zr O O Al O O O O O Zr O Zr", "tags": "00000101101101110010101010110010110000110110010101101101111000011010010022122212111111222121212112212111221211122211112212211211122222211221221111111111111111111111111", "positions_angstrom": [[2.89, 8.423, 5.807], [7.888, 6.806, 6.155], [8.286, 2.009, 7.133], [9.665, 8.575, 5.659], [4.387, 8.602, 5.231], [8.49, 0.754, 12.241], [6.776, 9.222, 8.688], [4.341, 4.062, 9.308], [0.122, 4.432, 12.438], [8.072, 8.752, 7.824], [3.012, 0.731, 11.034], [0.459, 5.457, 10.06], [1.938, 3.24, 6.874], [6.906, 0.072, 9.542], [8.1, 5.252, 13.265], [9.354, 5.481, 9.878], [1.843, 8.073, 8.348], [3.144, 2.26, 6.394], [8.101, 6.564, 12.313], [1.388, 6.0, 6.348], [5.828, 2.22, 10.563], [4.971, 0.527, 5.642], [4.454, 10.464, 10.746], [1.742, 9.541, 5.449], [8.795, 4.08, 10.508], [8.966, 5.626, 8.343], [8.874, 6.652, 10.89], [9.684, 3.348, 11.655], [0.643, 9.047, 7.807], [0.4, 2.81, 6.57], [0.167, 0.976, 10.192], [2.182, 4.626, 6.111], [4.11, 7.096, 10.991], [8.722, 2.373, 12.518], [7.006, 9.18, 5.396], [5.868, 2.868, 6.086], [1.496, 6.551, 7.88], [10.315, 5.756, 6.051], [2.648, 7.691, 11.348], [6.297, 8.094, 9.78], [8.16, 8.385, 6.23], [5.962, 0.617, 10.752], [6.916, 0.49, 12.055], [10.125, 0.452, 6.179], [8.85, 5.644, 6.72], [0.297, 2.419, 10.92], [0.329, 9.528, 6.269], [2.008, 8.117, 9.928], [4.987, 1.571, 8.145], [9.429, 0.257, 11.01], [1.733, 6.567, 12.104], [9.874, 1.693, 7.151], [1.553, 0.171, 10.49], [5.671, 8.701, 12.372], [2.157, 7.042, 5.371], [6.501, 6.365, 11.8], [5.625, 7.636, 11.19], [2.476, 4.304, 11.106], [5.304, 6.698, 14.315], [5.635, 9.435, 7.561], [4.702, 1.822, 6.553], [6.578, 3.609, 8.447], [3.113, 8.473, 7.424], [1.193, 5.194, 11.479], [2.996, 1.194, 12.561], [1.97, 3.516, 8.459], [2.889, 3.54, 9.761], [10.328, 1.296, 8.636], [8.047, 4.34, 6.256], [5.384, 2.836, 9.144], [7.188, 3.207, 6.978], [5.518, 9.542, 5.948], [3.835, 2.801, 21.744], [0.334, 1.331, 23.137], [10.088, 1.642, 17.47], [7.33, 2.801, 21.749], [5.58, 5.288, 23.514], [5.585, 7.729, 23.565], [2.243, 3.644, 14.602], [5.586, 10.538, 23.51], [8.911, 1.181, 18.959], [0.707, 7.131, 19.008], [8.797, 9.01, 19.772], [3.782, 4.923, 19.1], [2.045, 4.2, 19.851], [0.855, 7.197, 16.8], [0.331, 5.329, 21.557], [0.329, 8.052, 21.752], [0.34, 10.58, 21.553], [8.274, 7.116, 16.035], [2.087, 10.535, 23.508], [5.752, 10.387, 16.324], [3.832, 5.329, 21.558], [4.006, 8.686, 19.326], [0.332, 2.803, 21.751], [8.086, 7.771, 17.988], [2.182, 9.16, 19.932], [3.833, 8.05, 21.754], [9.08, 5.288, 23.513], [7.448, 3.793, 17.802], [7.337, 8.048, 21.746], [1.484, 4.064, 16.365], [7.236, 10.706, 19.334], [2.01, 10.868, 14.946], [2.087, 2.477, 23.56], [3.835, 1.331, 23.135], [5.886, 2.963, 16.809], [9.079, 7.733, 23.572], [7.072, 9.492, 17.656], [6.116, 1.351, 18.085], [10.394, 3.752, 17.763], [3.839, 10.575, 21.554], [7.333, 6.582, 23.141], [9.081, 3.918, 22.039], [9.303, 2.824, 15.711], [1.634, 2.133, 16.936], [4.258, 1.46, 16.017], [2.025, 5.565, 17.533], [7.332, 1.333, 23.14], [9.082, 9.168, 22.037], [5.538, 4.183, 19.873], [2.08, 5.285, 23.513], [9.087, 10.541, 23.505], [5.734, 9.337, 19.975], [0.293, 5.133, 19.346], [2.082, 9.166, 22.037], [0.896, 10.655, 18.145], [2.234, 8.615, 16.554], [6.833, 4.413, 15.534], [5.58, 2.481, 23.567], [5.582, 3.92, 22.039], [5.586, 9.166, 22.038], [2.076, 7.727, 23.566], [7.333, 10.578, 21.556], [0.328, 6.581, 23.142], [7.357, 4.97, 19.446], [9.067, 5.893, 18.171], [2.083, 3.919, 22.037], [3.83, 6.58, 23.144], [6.805, 1.489, 15.507], [9.081, 2.481, 23.566], [7.334, 5.326, 21.558], [0.269, 9.122, 19.28], [9.142, 4.19, 20.028], [3.983, 6.833, 18.898], [8.736, 4.787, 16.371], [8.456, 7.88, 13.172], [9.316, 10.763, 16.155], [6.724, 6.727, 18.899], [4.313, 9.347, 14.935], [6.844, 9.224, 15.028], [2.285, 9.039, 14.408], [8.511, 1.378, 15.058], [4.247, 3.942, 17.4], [2.547, 10.804, 16.915], [6.093, 5.026, 13.774], [3.154, 2.011, 10.089], [2.649, 8.876, 12.431], [5.578, 8.415, 14.08], [4.966, 3.373, 13.753], [4.197, 9.91, 17.743], [9.976, 8.537, 17.425], [10.621, 5.496, 15.767], [0.429, 8.162, 14.832], [3.448, 2.204, 14.201], [8.88, 10.7, 13.713], [8.931, 8.753, 14.922]]}, "run_times": ["melt and quench of 2 cells with the learned potential PET-MAD, 64 runs (167 atoms): 2,811 to 7,148 s each on 4 vCPUs (AMD EPYC, Intel Xeon).", "r²SCAN relaxation, 128 runs (167 atoms): 130 to 963 s each on 16 vCPUs (AMD EPYC, Intel Xeon).", "HSE06 single point, 4 runs (167 atoms): 444 to 1,041 s each on 16 vCPUs (AMD EPYC, Intel Xeon)."]}